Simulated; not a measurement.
{"formula": "Ca4MgSi2N6", "space_group": "Fddd", "property": "self-trapping of a carrier as a small polaron", "of": {"carrier": "electron"}, "method": {"name": "r²SCAN supercell at one k-point, searched from several distortions in PBEsol, with the carrier's self-interaction avoided by taking its energy from an orbital of the distorted, neutral cell and its forces from a run with a twentieth of it, and corrected for the cell's size", "program": "VASP 6.6.1, with our DFT code for the permittivities, and pydefect 0.10.1 for the correction", "known_error": "In 34 cases in oxides and halides, of which only three were free holes, it agreed with measurement on whether a carrier traps itself."}, "notes": ["A starting distortion around a single atom was calculated for Ca, and for no other element.", "Only a few of the crystal's bonds and sites were distorted, so a trap elsewhere isn't ruled out.", "The remaining notes are on the crystal's structure and ground state.", "The gap in r²SCAN is typically 20 to 30% too narrow, by our tests."], "structure": {"origin_choice": 2, "cell": {"a": 7.559, "b": 9.624, "c": 19.273}, "sites": [["Ca", "16g", 0.125, 0.125, 0.2876], ["Ca", "16g", 0.125, 0.125, 0.4729], ["Mg", "8a", 0.125, 0.125, 0.125], ["Si", "16e", 0.4682, 0.125, 0.125], ["N", "16f", 0.125, 0.4852, 0.125], ["N", "32h", 0.0884, 0.371, 0.4481]], "relaxed_in": "r²SCAN", "starting_structure": "a guess, made by putting other elements into another crystal's structure, and relaxing or resizing it with learned potentials"}, "values": {"trapping_energy_eV": 0.0}, "ground_state": {"method": "r²SCAN", "program": "our DFT code", "energy_above_hull_meV_per_atom": 0, "magnetic_order": "none"}, "notes_on_the_results": {"notes": ["The supercell has 78 atoms, and its images lie 9.6 Å apart. In that cell, at one mean-value k-point, away from Γ, VASP relaxed three starting distortions with PBEsol, and then with r²SCAN the lowest that stayed localised and the likeliest that didn't. In r²SCAN, at that k-point, the undistorted cell's lowest empty orbital is 84% on Ca and 12% on N, counting only what lies within spheres about the atoms, which would miss much of it if it is s-like.", "No self-trapped electron was found. Held on a pair of Ca that were 3.57 Å apart, it costs 0.03 eV more than a free electron at the conduction-band bottom, and is on the verge of spreading out. So the trapping energy is given as 0, though that cost is within this method's error. A large polaron, wider than the cell, isn't ruled out."]}, "run_times": {"this_property": ["Our DFT code, r²SCAN single point (26 atoms, 32 k-points): 11 s on 4 vCPUs (AMD EPYC).", "Our DFT code, r²SCAN DFPT Γ-point phonons, permittivity and Born charges with their ground state (26 atoms, 32 k-points, further k-points of its own for the field's response): 43 s on 16 vCPUs (AMD EPYC).", "pydefect, finite-size charge corrections, 4 runs: 4 to 6 s each on 4 vCPUs (AMD EPYC), summing to 20 s."]}}